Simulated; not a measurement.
{"formula": "LiTiI4", "space_group": "P2/m", "property": "refractive index and optical absorption", "method": {"name": "r²SCAN+U+rVV10 by independent particles, moved to HSE06's gap, without excitons, local fields, phonons or spin–orbit coupling", "program": "dft", "known_error": "We have no test on magnets, and in our tests on 54 other crystals with direct gaps over 1.2 eV, it missed the refractive index measured below the gap by 3% on average."}, "notes": ["In a magnet one shift for all transitions is crude, and those within an ion's own shell, which colour many such crystals, are missing. Local fields would lower the index and the absorption most for light polarised perpendicular to its layers. In our tests on four layered semiconductors, that index less the one within the layers was 0.2 to 0.6 too high, so a large birefringence may be half the real one, and a small one many times too small or of the wrong sign. If p, d or f levels of I form a band edge, spin–orbit coupling mixes them, which can brighten a weak or forbidden transition, though not one that parity forbids, and can shrink the spread between polarisations.", "Spin–orbit coupling, which is left out, narrows the band gap by an estimated 0.28 eV, and may move the onsets by as much.", "HSE06 can hold up moments and open a false gap in a compound that is really a metal, as many with one d electron or a mixed valence are.", "The onsets share the error of HSE06's gap. In our tests on 44 magnetic insulators of 3d metals, HSE06 missed the measured gap, mostly an edge of absorption, by 0.7 eV on average, and was usually too wide.", "Coordinates of k are in the reciprocal axes of the conventional cell.", "The remaining notes are on the crystal's structure and ground state.", "In our tests on five chlorides and bromides, the gap in r²SCAN with a U was up to 1.5 eV too narrow.", "With spin–orbit coupling a gap in r²SCAN+U+rVV10 is usually too narrow, so it needn't be nearer the real one than the gap without.", "r²SCAN+U+rVV10 can choose the wrong magnetic order, or give one to a crystal that really has none.", "A U can give moments to a compound with one d electron that really has none, as it does the metal SrVO₃, and VO₂, whose ions really pair."], "caution": "The crystal's structure or ground state is in some doubt; see the notes after the results.", "structure": {"cell": {"a": 7.095, "b": 4.144, "c": 6.738, "beta": 90.56}, "sites": [["Li", "1a", 0, 0, 0], ["Ti", "1e", 0.5, 0.5, 0], ["I", "2m", 0.342, 0, 0.2418], ["I", "2n", 0.1807, 0.5, 0.7576]], "relaxed_in": "r²SCAN+U+rVV10 (U = 1.4 eV on Ti)", "starting_structure": "a calculated one from the Alexandria database"}, "values": {"refractive_index_at_long_wavelengths": 2.24, "electronic_permittivity": 5.02, "refractive_index_at_589_nm": 2.43, "refractive_index_at_589_nm_by_polarisation": {"at 33° from c": 2.29, "along b": 2.4, "at 33° from a": 2.6}, "birefringence_at_long_wavelengths": 0.188, "birefringence_at_589_nm": 0.31, "abbe_number": null, "onset_of_direct_absorption_at_1_per_μm_eV": 2.52, "onset_above_band_gap_eV": 0.15, "onset_of_direct_absorption_at_10_per_μm_eV": 2.76, "direct_absorption_at_589_nm_per_μm": 0, "efficiency_of_an_ideal_solar_cell_0.5_μm_thick_by_direct_absorption_percent": 11.1}, "ground_state": {"method": "r²SCAN+U+rVV10", "program": "dft", "energy_above_hull_meV_per_atom": 0, "magnetic_order": "ferromagnetic", "kind_of_order_is_decided_in_this_method": false}, "notes_on_the_results": {"notes": ["Every transition is moved up by 0.73 eV, which makes the least direct gap 2.52 eV, as in HSE06. The band gap in HSE06 is 2.37 eV, and without phonons nothing is absorbed between the two.", "The transition across r²SCAN+U+rVV10's least direct gap, at a point near k = (0.24, 0.25, −0.19), is weak: its Kane energy 2|p|²/m is 0.13 eV, as a mean over polarisations. The first transition at that point whose mean Kane energy is 1 eV or more lies 2.16 eV higher.", "Some polarisation reaches 1 per μm at 2.52 eV, and at 2.61 eV all of them do, a spread of 0.09 eV. The first polarisation lies at 38° from a and the last at 34° from c, 87° apart.", "Up to 10 eV, the mean ε₂, smoothed by 0.1 eV, has peaks of 4.6 at 3.6 eV, 4.1 at 4.7 eV, 3.4 at 5.5 eV and 7.4 at 8.8 eV.", "The mean index rises by 0.3515 from 656 to 486 nm, for an Abbe number of 4.1, which doesn't count, since the crystal absorbs at or near those wavelengths.", "Sunlight (AM1.5G) offers 7.9 mA/cm² above the band gap of 2.37 eV, of which a film 500 nm thick on a mirror, with no reflection at its front, absorbs 5.8 by direct transitions. With only the radiative loss of a perfect absorber with that gap, a film's efficiency would be 11.1%.", "The remaining notes are on the crystal's structure and ground state.", "The magnetic order is undecided, since the lowest states are too close to rank with confidence."]}, "run_times": {"this_property": ["HSE06 single point with band energies (6 atoms, 45 k-points, bands at 10 k-points, spin-polarised): 65 s on 16 vCPUs (Intel Xeon).", "r²SCAN+U+rVV10 single point with independent-particle optics (6 atoms, 192 k-points, 96-point k-mesh for the optics, 82 bands, k·p interpolation between the k-points, spin-polarised): 29 s on 16 vCPUs (Intel Xeon).", "r²SCAN+U+rVV10 single point with independent-particle optics (6 atoms, 192 k-points, 1 k-point for the optics, 18 empty bands, spin-polarised): 42 s on 16 vCPUs (Intel Xeon).", "Together these used 36 vCPU-minutes."]}}